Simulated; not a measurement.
{"formula": "TiVO4", "space_group": "I4_1md", "property": "lattice thermal conductivity", "of": {"temperature_K": 300}, "method": {"name": "harmonic phonons by finite displacements in r²SCAN+U", "program": "Our DFT code for the forces and phonopy 4.13 for the interpolation, with our own scripts for the force constants and sums", "known_error": "In our tests of r²SCAN, 11 of 136 crystals with a measured structure had an imaginary mode, and in 7 crystals whose lowest mode was at 20i to 73i cm⁻¹, VASP's lay within 9 cm⁻¹ of it."}, "notes": ["Wavevectors q are in the reciprocal axes of the conventional cell.", "The remaining notes are on the crystal's structure and ground state.", "r²SCAN+U can choose the wrong magnetic order, or give one to a crystal that really has none.", "A U can give moments to a compound with one d electron that really has none, as it does the metal SrVO₃, and VO₂, whose ions really pair."], "caution": "The crystal's structure or ground state is in some doubt; see the notes after the results.", "values": {"conductivity_W_per_m_K": null}, "structure": {"cell": {"a": 6.401, "c": 5.936}, "sites": [["Ti", "4a", 0, 0, 0], ["V", "4a", 0, 0, 0.4961], ["O", "8b", 0, 0.1953, 0.2466], ["O", "8b", 0, 0.2046, 0.7482]], "relaxed_in": "r²SCAN+U (U = 1.4 eV on Ti and 1 eV on V)", "starting_structure": "a calculated one from the Alexandria database"}, "ground_state": {"method": "r²SCAN+U", "program": "our DFT code", "energy_above_hull_meV_per_atom": 21, "magnetic_order": "ferromagnetic", "kind_of_order_is_decided_in_this_method": false}, "notes_on_the_results": {"notes": ["No conductivity was calculated, since the Boltzmann equation needs every phonon to be real.", "There are imaginary modes at 3 of the 4 wavevectors that were calculated. The lowest calculated mode is 80i cm⁻¹ at q = (1/2, 0, 1/2). It has 50% of its kinetic energy on V and 48% on Ti, and moves the atoms mostly perpendicular to c. So the crystal would distort at 0 K, unless zero-point motion prevents it. Heat can make such a structure stable, which harmonic phonons can't show.", "The remaining notes are on the crystal's structure and ground state.", "Another structure of this formula, one from Alexandria in space group C2/m, lies 16 meV per atom below the crystal.", "The magnetic order is undecided, since the lowest states are too close to rank with confidence.", "The gap depends on the order: in r²SCAN+U and on the same k-points, another state, with opposed spins and no net moment, has a gap that is 0.22 eV wider."]}, "run_times": {"this_property": ["Our DFT code, r²SCAN+U single point (12 atoms, 8×8×8 k-mesh, spin-polarised): 37 s on 4 vCPUs (AMD EPYC).", "Our DFT code, r²SCAN+U single point, 49 runs (spin-polarised): from 36 s (12 atoms, 8×8×8 k-mesh) to 2.7 min (24 atoms, 256 k-points) on 16 vCPUs, summing to 69 min.", "Our DFT code, PBEsol+U single point, 6 runs (12 atoms, spin-polarised): from 7 s (72 k-points) to 21 s (360 k-points) on 4 vCPUs (AMD EPYC), summing to 71 s.", "Our DFT code, PBEsol+U search for the lowest filling of the orbitals, 2 runs (12 atoms, 3×3×3 k-mesh, spin-polarised, light settings): 5 to 26 s each on 4 vCPUs (AMD EPYC).", "Our DFT code, PBEsol+U relaxation (12 atoms, 192 k-points, spin-polarised, 7 steps): 39 s on 4 vCPUs (AMD EPYC).", "Our DFT code, PBEsol+U single point with band energies, 2 runs (12 atoms, 7×7×7 k-mesh, spin-polarised): 14 s (bands at 9 k-points) and 35 s (bands at 96 k-points) on 4 vCPUs (AMD EPYC).", "Our DFT code, PBEsol+U DFPT permittivity and Born charges with their ground state (12 atoms, 7×7×7 k-mesh, further k-points of its own for the field's response, spin-polarised): 40 s on 16 vCPUs (AMD EPYC).", "phonopy, phonon spectrum and thermal properties from given force constants (12 atoms): 5 s on 4 vCPUs (AMD EPYC).", "phonopy, phonon density of states from given force constants (12 atoms): 3 s on 4 vCPUs (AMD EPYC).", "Together these used 19 vCPU-hours."]}}